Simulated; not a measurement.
{"formula": "C12H14N2O3S3", "space_group": "P-1", "property": "band gap", "method": {"name": "HSE06, without phonons or spin–orbit coupling, but for the values that name the coupling", "program": "dft", "known_error": ""}, "notes": ["Coordinates of k are in the reciprocal axes of the conventional cell."], "structure": {"cell": {"a": 7.255, "b": 9.469, "c": 10.527, "alpha": 73.58, "beta": 72.06, "gamma": 89.95}, "sites": [["C", "2i", 0.1472, 0.4406, 0.1351], ["C", "2i", 0.1856, 0.8638, 0.8606], ["C", "2i", 0.2253, 0.0086, 0.6113], ["C", "2i", 0.2311, 0.1447, 0.6563], ["C", "2i", 0.2361, 0.3612, 0.4373], ["C", "2i", 0.237, 0.2944, 0.5737], ["C", "2i", 0.2376, 0.1373, 0.7862], ["C", "2i", 0.2449, -0.0006, 0.8957], ["C", "2i", 0.2482, 0.3985, 0.6452], ["C", "2i", 0.2511, 0.5905, 0.4627], ["C", "2i", 0.2565, 0.8053, 0.2212], ["C", "2i", 0.2886, 0.8781, 0.7069], ["H", "2i", 0.0037, 0.3794, 0.1827], ["H", "2i", 0.0277, 0.8539, 0.8817], ["H", "2i", 0.0778, 0.9824, 0.6113], ["H", "2i", 0.1208, 0.7554, 0.2221], ["H", "2i", 0.1524, 0.5372, 0.1705], ["H", "2i", 0.1524, 0.0018, 0.9988], ["H", "2i", 0.1948, 0.4698, 0.0214], ["H", "2i", 0.2217, 0.7643, 0.9277], ["H", "2i", 0.2645, 0.7762, 0.6826], ["H", "2i", 0.2662, 0.9246, 0.175], ["H", "2i", 0.3189, 0.0299, 0.5033], ["H", "2i", 0.3808, 0.7594, 0.1628], ["H", "2i", 0.3935, 0.993, 0.9013], ["H", "2i", 0.4456, 0.8959, 0.6864], ["O", "2i", 0.2241, 0.2701, 0.3583], ["O", "2i", 0.3051, 0.1904, 0.1529], ["O", "2i", 0.5015, 0.4065, 0.1491], ["N", "2i", 0.2406, 0.5047, 0.3826], ["N", "2i", 0.2555, 0.5443, 0.5935], ["S", "2i", 0.2517, 0.3103, 0.8124], ["S", "2i", 0.2588, 0.7822, 0.3957], ["S", "2i", 0.3168, 0.3254, 0.1872]], "relaxed_in": "r²SCAN+rVV10", "starting_structure": "a measured one from the Crystallography Open Database"}, "values": {"band_gap_eV": 3.4, "gap_type": "indirect", "valence_top_at": "zone-boundary point k = (0.5, −0.5, 0)", "conduction_bottom_at": "zone-boundary point k = (0.5, 0, 0)", "least_direct_gap_eV": 3.46, "least_direct_gap_at": "zone-boundary point k = (0.5, 0.5, 0.5)", "band_gap_with_spin_orbit_eV": 3.4}, "ground_state": {"method": "r²SCAN+rVV10", "program": "dft", "energy_above_hull_meV_per_atom": 206, "band_gap_eV": 2.69, "magnetic_order": "none"}, "notes_on_the_results": {"notes": ["Spin–orbit coupling doesn't change the gap in r²SCAN on this structure, and so is taken not to change HSE06's."]}, "run_times": {"this_property": ["HSE06 single point with band energies (68 atoms, 16 k-points, bands at 4 k-points): 93 s on 32 vCPUs (Intel Xeon).", "r²SCAN single point, 2 runs (68 atoms): 8 s (16 k-points) and 33 s (60 k-points) on 16 vCPUs.", "r²SCAN single point with band energies, 3 runs (68 atoms, 16 k-points): from 15 s (bands at 66 k-points) to 47 s (bands at 78 k-points) on 16 vCPUs, summing to 89 s.", "r²SCAN+SOC single point with band energies (68 atoms, 16 k-points, with a search for the band edges over many further k-points): 57 s on 16 vCPUs (Intel Xeon).", "Together these used 99 vCPU-minutes.", "Of these, the runs added for a study of the band edges with spin–orbit coupling (methods run: r²SCAN, r²SCAN+SOC) used 50 vCPU-minutes.", "A calculation may also rest on runs that weren't added for it."]}}